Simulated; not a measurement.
{"formula": "SbCl3", "space_group": "Pnma", "property": "electric field gradients and quadrupole couplings", "method": {"name": "r²SCAN+rVV10", "program": "dft", "known_error": "In our tests on 74 crystals, 83 quadrupole couplings of various elements lay typically 10% from the measured ones, and within 25% four times in five, though small ones can be far off."}, "notes": ["The gradients are for atoms at rest. Vzz is the tensor's principal value of largest size. A coupling is the size of eQVzz/h, for the isotope's tabulated quadrupole moment Q (Stone, IAEA, INDC(NDS)-0833, 2021). A site's number counts its element's sites in the structure's order.", "Spin–orbit coupling is left out, which can move the gradients at and beside Sb. In our tests it moved some heavy elements' by next to nothing, and Bi's in Bi₂Se₃ by over half.", "The remaining notes are on the crystal's structure and ground state.", "In a crystal of molecules, the gap in r²SCAN+rVV10 was typically 35 to 45% narrower than by G₀W₀ in our tests."], "values": {"sites": {"Sb": {"Vzz_1e21_V_per_m2": -24.7, "asymmetry": 0.23, "isotope": "121Sb", "quadrupole_coupling_size_MHz": 324, "highest_NQR_line_MHz": 96.3}, "Cl1": {"Vzz_1e21_V_per_m2": 20.7, "asymmetry": 0.08, "Vzz_axis": "towards a neighbouring Sb", "isotope": "35Cl", "quadrupole_coupling_size_MHz": 40.9, "highest_NQR_line_MHz": 20.5}, "Cl2": {"Vzz_1e21_V_per_m2": 18.5, "asymmetry": 0.23, "Vzz_axis": "towards a neighbouring Sb", "isotope": "35Cl", "quadrupole_coupling_size_MHz": 36.6, "highest_NQR_line_MHz": 18.5}}}, "measured": ["Measured: field gradient asymmetry 0.187 (for Sb, by Mössbauer spectroscopy)."], "structure": {"cell": {"a": 7.929, "b": 9.096, "c": 6.262}, "sites": [["Sb", "4c", 0.0197, 0.25, 0.0205], ["Cl", "4c", 0.4377, 0.25, 0.8438], ["Cl", "8d", 0.1792, 0.5652, 0.8687]], "relaxed_in": "r²SCAN+rVV10", "starting_structure": "a calculated one from the Materials Project"}, "ground_state": {"method": "r²SCAN+rVV10", "program": "dft", "energy_above_hull_meV_per_atom": 0, "magnetic_order": "none"}, "notes_on_the_results": {"notes": ["By Löwdin's projections, Cl1's p orbital along the axis of Vzz holds 1.54 electrons, and the two across it 1.92 each on average; Cl2's p orbital along the axis of Vzz holds 1.56 electrons, and the two across it 1.91 each on average. These counts move charge from anions to cations, so they compare only between sites with like neighbours, and to about 0.03 electron. In our tests such counts followed large changes of a gradient, but not always those of about 10%."]}, "run_times": {"this_property": ["r²SCAN+rVV10 single point with electric field gradients (16 atoms, 80 k-points): 19 s on 4 vCPUs (AMD EPYC).", "r²SCAN+rVV10 single point (16 atoms, 80 k-points): 47 s on 4 vCPUs (Intel Xeon).", "Together these used 4.4 vCPU-minutes."]}}